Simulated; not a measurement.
{"material": "amorphous SiO₂/largely crystalline HfO₂ with an oxide layer of 75% Na and 25% Ga", "family": "dipole layers between amorphous silica and largely crystalline hafnia", "design": {"dopant": "Ga", "codopant": "Na", "share": 75}, "added_cations_1e14_per_cm2": {"Ga": 1.81, "Na": 5.44}, "method": "Learned potentials made this structure. NEP89 quenched the two films, and PET-MAD relaxed them, and then, with every mass set to 25 u, melted the middle of the stack at 5000 K, held it at 3200 K for 4.5 ps, cooled it to 1400 K in 9 ps and then to 100 K, and relaxed it. r²SCAN at 500 eV (PAW, Γ point, dipole correction) then relaxed it for up to 12 steps, towards 0.12 eV/Å. Atoms tagged 0 stayed where the potentials put them, and those tagged 2 moved as one body. The undoped stacks' and crystalline oxides' values were calculated beforehand in the DFT code, with the same PAW files. A threshold shift is the vacuum step of a blank, which is the same stack with a layer of HfO₂, less this stack's.", "check_against_measurements": "This method missed its check: for six elements, differences between mean shifts were 0.32 V off, where 0.25 was allowed and predicting no change gives 0.44. That supports a large change's direction, and not its size. The other quantities are unchecked. No measured shift was compared for Ga. No measured shift was compared for Na.", "limits": "There is no silicon channel, gate metal or fixed charge, and the layer was put at the interface by hand. The potentials have no explicit long-range electrostatics. PET-MAD's energies favour large dipoles more than r²SCAN's do, so it probably exaggerates differences between layers. The slab's free faces can set its gap. The melt's height is fixed by an assumed volume for each oxide, which the added thickness mostly repeats.", "note": "This is one small glass. Its step scatters from glass to glass by 0.6 to 1.2 V, depending on the layer, so only the mean of many is a prediction. A state's shares are as the DFT code divides it among the atoms, and another division would give other shares.", "zero_of_the_shifts": "The blank only adds HfO₂ to HfO₂, which should shift nothing, yet its vacuum step lies 0.26 ± 0.05 V from that of the stack with no layer, for an unknown cause. So the zero of these shifts is unsure by about that much, and those from the blank were mostly more negative than the measured ones.", "threshold_shift_of_all_cells_V": {"mean": -1.174, "standard_error": 0.081, "cells": 125, "mean_from_the_stack_with_no_layer": -0.91}, "r2SCAN": {"vacuum_step_hafnia_less_silica_eV": -1.141, "slab_gap_eV": 4.172, "highest_filled_state_shares": {"Si": 0.0, "O": 0.94, "Hf": 0.04, "Na": 0.01, "Ga": 0.0}, "lowest_empty_state_shares": {"Si": 0.01, "O": 0.48, "Hf": 0.47, "Na": 0.04, "Ga": 0.01}, "threshold_shift_V": -0.251, "largest_force_left_eV_per_angstrom": 0.159, "dopants": {"Ga": {"effective_coordination_number": 3.96, "oxygen_bond_angstrom": 1.834, "share_of_its_oxygens_on_Si": 0.0, "share_of_its_oxygens_on_Hf": 1.0}, "Na": {"effective_coordination_number": 3.75, "oxygen_bond_angstrom": 2.306, "share_of_its_oxygens_on_Si": 0.38, "share_of_its_oxygens_on_Hf": 0.67}}, "Si_O_Si_bridges": 46, "oxygens_on_one_Si": 4, "O_O_bonds": 0}, "structure_from_the_learned_potentials": {"cell_angstrom": [10.5, 10.5, 28.0], "elements": "Si O O O O O O O O O Si Si O Si O O O O O Si O O Si Si Si O O Si O O O O O Si Si Si Si O O O Si O Si O O Si O Si O O O O O O O Si Si O O Si O Si Si O O Si O O O O O Si Hf Hf O Hf Hf O O O Hf O Hf O O O O O O O O O O O Hf Hf O O O O O O O O O O O Hf O O O Hf O Hf Hf O Hf O O Hf O Hf Hf O O Hf O O Hf O O Hf Hf O Hf O O O Hf O Hf O O Hf Na Na O Ga O O Na O Na O Na O Na Ga", "tags": "01001000000011111010000110011010001111010101011010101011001001100001111011121212221222222221112211222112122112121211121212221112211121211112122111111111111111", "positions_angstrom": [[1.001, 0.464, 6.148], [0.436, 9.734, 10.382], [0.733, 9.462, 5.521], [10.414, 1.648, 5.806], [2.685, 9.078, 11.523], [9.079, 9.995, 8.485], [3.467, 5.588, 7.36], [7.79, 6.24, 5.16], [2.524, 7.428, 5.535], [0.857, 7.606, 7.473], [3.625, 1.691, 6.611], [9.263, 5.832, 5.742], [9.34, 1.695, 12.139], [4.2, 9.616, 11.483], [6.723, 1.552, 12.214], [7.772, 3.924, 12.088], [6.919, 6.442, 11.585], [1.061, 4.887, 7.709], [1.076, 0.375, 12.794], [0.24, 6.236, 8.102], [2.949, 3.075, 7.098], [9.174, 3.035, 7.839], [0.988, 7.881, 5.87], [7.994, 5.28, 11.211], [1.08, 3.019, 10.213], [4.939, 6.402, 5.212], [7.831, 2.153, 5.782], [0.359, 1.845, 12.748], [0.284, 6.618, 9.649], [4.55, 7.909, 7.292], [4.975, 1.834, 10.193], [6.599, 3.22, 7.839], [0.977, 0.293, 7.754], [2.572, 4.368, 7.972], [7.971, 2.37, 11.606], [0.04, 0.164, 9.078], [0.292, 5.649, 10.976], [7.362, 8.902, 10.327], [10.41, 6.859, 5.15], [5.2, 8.381, 11.906], [3.802, 6.824, 6.327], [7.946, 2.275, 9.996], [9.294, 2.764, 6.216], [7.858, 4.82, 9.632], [5.089, 1.95, 5.944], [6.325, 7.765, 10.886], [2.421, 3.698, 9.485], [7.906, 3.385, 8.816], [1.401, 2.677, 11.783], [3.947, 0.714, 7.845], [4.403, 0.444, 12.337], [9.305, 6.053, 7.367], [0.347, 1.687, 9.635], [6.349, 5.993, 7.322], [10.454, 4.165, 10.297], [5.11, 1.867, 11.869], [7.565, 9.588, 8.816], [6.233, 4.165, 5.385], [0.692, 8.487, 12.987], [6.339, 5.727, 5.715], [6.504, 0.295, 8.59], [4.986, 0.626, 9.098], [1.139, 9.51, 11.857], [2.498, 0.951, 5.7], [7.126, 8.416, 7.796], [6.422, 2.822, 6.252], [9.533, 4.225, 5.49], [9.373, 5.963, 11.703], [5.515, 7.169, 9.587], [4.606, 3.132, 12.626], [4.5, 9.807, 9.904], [5.906, 7.376, 8.027], [3.207, 10.318, 16.861], [8.003, 3.196, 17.511], [3.794, 4.285, 19.256], [8.818, 6.974, 22.421], [5.331, 8.432, 18.615], [1.814, 8.228, 20.837], [3.498, 9.503, 19.037], [1.818, 0.253, 21.032], [3.567, 9.64, 21.321], [5.317, 8.228, 20.839], [5.246, 5.451, 18.431], [0.07, 5.824, 22.845], [3.567, 3.017, 22.792], [8.817, 5.501, 21.035], [0.067, 8.264, 22.794], [5.315, 2.978, 20.836], [7.063, 3.016, 22.791], [7.066, 8.266, 22.796], [3.568, 0.577, 22.845], [5.311, 6.981, 16.986], [1.564, 3.045, 17.798], [6.764, 6.913, 19.018], [3.567, 4.389, 21.321], [0.067, 9.639, 21.323], [1.66, 5.749, 11.707], [4.324, 4.4, 16.755], [0.068, 3.016, 22.79], [7.066, 0.577, 22.85], [1.818, 2.979, 20.836], [7.134, 9.472, 19.238], [2.113, 6.348, 17.247], [3.568, 5.826, 22.848], [1.46, 4.568, 15.5], [8.816, 8.228, 20.839], [5.319, 0.253, 21.031], [8.631, 8.223, 15.514], [3.813, 1.497, 17.718], [5.316, 5.503, 21.032], [1.687, 9.004, 17.15], [7.067, 9.639, 21.325], [5.082, 9.478, 16.854], [1.819, 6.973, 22.419], [1.037, 9.285, 14.882], [9.738, 4.13, 16.89], [8.803, 0.237, 18.499], [8.816, 0.252, 21.036], [0.101, 7.458, 15.375], [5.318, 1.724, 22.419], [3.891, 6.987, 19.059], [8.817, 1.724, 22.421], [5.316, 6.974, 22.421], [7.065, 5.827, 22.845], [9.619, 9.858, 14.931], [0.589, 2.604, 16.16], [7.156, 2.941, 15.876], [0.068, 0.576, 22.846], [1.818, 1.726, 22.419], [0.053, 6.87, 18.658], [10.425, 9.812, 19.267], [2.018, 7.786, 18.709], [7.066, 4.39, 21.32], [8.66, 6.64, 16.883], [0.068, 4.39, 21.32], [6.837, 8.177, 14.682], [6.858, 4.319, 18.822], [9.594, 1.552, 17.168], [8.581, 7.627, 18.724], [1.82, 5.504, 21.029], [0.166, 5.909, 16.724], [3.563, 8.267, 22.791], [8.816, 2.978, 20.837], [4.946, 7.982, 15.287], [2.732, 4.343, 12.97], [8.283, 1.285, 14.71], [0.128, 2.469, 14.177], [3.334, 3.226, 17.843], [4.022, 6.322, 14.627], [1.652, 0.771, 15.822], [3.066, 6.977, 10.549], [3.244, 9.193, 15.009], [1.44, 1.314, 19.142], [7.493, 1.651, 18.67], [5.444, 1.537, 19.152], [8.516, 9.127, 17.285], [5.824, 3.962, 14.401], [3.047, 5.46, 15.885]]}, "structure_after_r2SCAN": {"cell_angstrom": [10.5, 10.5, 28.0], "elements": "Si O O O O O O O O O Si Si O Si O O O O O Si O O Si Si Si O O Si O O O O O Si Si Si Si O O O Si O Si O O Si O Si O O O O O O O Si Si O O Si O Si Si O O Si O O O O O Si Hf Hf O Hf Hf O O O Hf O Hf O O O O O O O O O O O Hf Hf O O O O O O O O O O O Hf O O O Hf O Hf Hf O Hf O O Hf O Hf Hf O O Hf O O Hf O O Hf Hf O Hf O O O Hf O Hf O O Hf Na Na O Ga O O Na O Na O Na O Na Ga", "tags": "01001000000011111010000110011010001111010101011010101011001001100001111011121212221222222221112211222112122112121211121212221112211121211112122111111111111111", "positions_angstrom": [[1.001, 0.464, 6.148], [0.454, 9.625, 10.275], [0.733, 9.462, 5.521], [10.414, 1.648, 5.806], [2.707, 8.975, 11.446], [9.079, 9.995, 8.485], [3.467, 5.588, 7.36], [7.79, 6.24, 5.16], [2.524, 7.428, 5.535], [0.857, 7.606, 7.473], [3.625, 1.691, 6.611], [9.263, 5.832, 5.742], [9.256, 1.524, 12.045], [4.2, 9.538, 11.411], [6.667, 1.482, 12.18], [7.749, 3.844, 12.07], [6.933, 6.411, 11.61], [1.061, 4.887, 7.709], [0.978, 0.153, 12.695], [0.24, 6.236, 8.102], [2.949, 3.075, 7.098], [9.174, 3.035, 7.839], [0.988, 7.881, 5.87], [7.975, 5.223, 11.223], [1.038, 2.941, 10.15], [4.939, 6.402, 5.212], [7.831, 2.153, 5.782], [0.291, 1.632, 12.609], [0.253, 6.536, 9.667], [4.55, 7.909, 7.292], [4.927, 1.8, 10.186], [6.599, 3.22, 7.839], [0.977, 0.293, 7.754], [2.572, 4.368, 7.972], [7.914, 2.297, 11.561], [0.028, 0.114, 9.044], [0.268, 5.539, 10.967], [7.367, 8.896, 10.334], [10.41, 6.859, 5.15], [5.194, 8.315, 11.899], [3.802, 6.824, 6.327], [7.892, 2.243, 9.958], [9.294, 2.764, 6.216], [7.845, 4.805, 9.638], [5.089, 1.95, 5.944], [6.347, 7.722, 10.873], [2.37, 3.618, 9.449], [7.906, 3.385, 8.816], [1.364, 2.456, 11.681], [3.947, 0.714, 7.845], [4.363, 0.354, 12.296], [9.305, 6.053, 7.367], [0.25, 1.628, 9.601], [6.349, 5.993, 7.322], [10.403, 4.068, 10.278], [5.048, 1.789, 11.853], [7.565, 9.588, 8.816], [6.233, 4.165, 5.385], [0.759, 8.22, 12.802], [6.339, 5.727, 5.715], [6.504, 0.295, 8.59], [4.984, 0.603, 9.085], [1.14, 9.326, 11.72], [2.498, 0.951, 5.7], [7.126, 8.416, 7.796], [6.422, 2.822, 6.252], [9.533, 4.225, 5.49], [9.363, 5.867, 11.718], [5.585, 7.123, 9.578], [4.509, 3.021, 12.639], [4.543, 9.756, 9.86], [5.906, 7.376, 8.027], [3.237, 10.054, 16.614], [8.009, 2.853, 17.284], [3.831, 4.001, 18.977], [8.838, 6.634, 22.14], [5.355, 8.133, 18.351], [1.834, 7.889, 20.555], [3.512, 9.209, 18.75], [1.837, -0.086, 20.75], [3.586, 9.301, 21.039], [5.336, 7.889, 20.557], [5.276, 5.168, 18.157], [0.09, 5.485, 22.563], [3.586, 2.678, 22.51], [8.837, 5.162, 20.754], [0.087, 7.924, 22.512], [5.335, 2.638, 20.554], [7.082, 2.677, 22.509], [7.086, 7.927, 22.515], [3.588, 0.238, 22.564], [5.324, 6.708, 16.699], [1.548, 2.874, 17.586], [6.782, 6.607, 18.726], [3.587, 4.049, 21.039], [0.087, 9.299, 21.042], [1.588, 5.483, 11.776], [4.34, 4.153, 16.457], [0.087, 2.676, 22.508], [7.086, 0.237, 22.568], [1.837, 2.639, 20.554], [7.151, 9.143, 18.965], [2.128, 6.089, 16.962], [3.587, 5.487, 22.566], [1.506, 4.297, 15.234], [8.836, 7.889, 20.557], [5.338, -0.087, 20.75], [8.664, 7.953, 15.254], [3.766, 1.252, 17.464], [5.336, 5.163, 20.75], [1.715, 8.728, 16.865], [7.086, 9.3, 21.044], [5.122, 9.224, 16.6], [1.838, 6.634, 22.137], [1.04, 9.056, 14.71], [9.708, 3.845, 16.592], [8.807, -0.082, 18.287], [8.836, -0.087, 20.754], [0.132, 7.203, 15.15], [5.337, 1.384, 22.137], [3.908, 6.696, 18.776], [8.836, 1.385, 22.139], [5.336, 6.634, 22.14], [7.085, 5.488, 22.564], [9.618, 9.612, 14.696], [0.575, 2.322, 15.982], [7.135, 2.573, 15.674], [0.087, 0.237, 22.564], [1.838, 1.386, 22.137], [0.077, 6.55, 18.373], [10.441, 9.42, 18.985], [2.028, 7.492, 18.431], [7.085, 4.05, 21.039], [8.673, 6.353, 16.602], [0.088, 4.05, 21.038], [6.862, 7.965, 14.428], [6.874, 4.005, 18.553], [9.651, 1.277, 17.049], [8.61, 7.316, 18.443], [1.839, 5.164, 20.747], [0.174, 5.613, 16.449], [3.583, 7.928, 22.509], [8.836, 2.638, 20.555], [4.994, 7.783, 15.049], [2.455, 3.891, 13.028], [8.15, 0.952, 14.391], [0.089, 2.288, 14.028], [3.324, 2.993, 17.559], [3.993, 6.162, 14.338], [1.644, 0.514, 15.628], [3.119, 6.847, 12.314], [3.28, 8.986, 14.737], [1.466, 1.044, 18.865], [7.461, 1.3, 18.412], [5.414, 1.213, 18.868], [8.545, 8.838, 17.027], [5.724, 3.743, 14.413], [3.069, 5.24, 15.611]]}, "run_times": ["melt and quench of 2 cells with the learned potential PET-MAD, 64 runs (158 atoms): 2,685 to 6,241 s each on 4 vCPUs (AMD EPYC, Intel Xeon).", "r²SCAN relaxation, 125 runs (158 atoms): 138 to 780 s each on 16 vCPUs (AMD EPYC, Intel Xeon).", "HSE06 single point, 4 runs (158 atoms): 514 to 1,085 s each on 16 vCPUs (AMD EPYC, Intel Xeon)."]}